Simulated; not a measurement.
{"formula": "BaIn4Te7", "space_group": "Pmn2_1", "property": "band gap", "method": {"name": "HSE06, without phonons or spin–orbit coupling, but for the values that name the coupling", "program": "dft", "known_error": "In our tests on 150 semiconductors to which it gave 1 to 4 eV, HSE06 missed the measured gap by 0.3 eV on average, and was up to about 1 eV too narrow in ionic ones."}, "notes": ["HSE06's band edges were sought on its k-mesh, at points where the ground state's bands lie at or near their edges, and where its own levels pointed to a narrower gap. So a place that symmetry doesn't fix is usually taken from those bands, and is only rough.", "The change that spin–orbit coupling makes to the gap is from HSE06 made self-consistent with it.", "HSE06's band edges weren't searched for again with the coupling, so its gap with that may really be narrower.", "In our tests on 16 gaps under 4 eV, HSE06 with the coupling was 0.2 eV narrower than measured on average, and it can be 1 eV narrower in an ionic crystal.", "Coordinates of k are in the reciprocal axes of the conventional cell."], "caution": "The crystal's structure or ground state is in some doubt; see the notes after the results.", "values": {"band_gap_eV": 1.57, "gap_type": "indirect, but nearly direct", "valence_top_at": "near k = (0.33, 0, 0)", "conduction_bottom_at": "Γ", "least_direct_gap_eV": 1.59, "least_direct_gap_at": "Γ", "band_gap_with_spin_orbit_eV": 1.37, "gap_type_with_spin_orbit": "direct, or nearly so", "least_direct_gap_with_spin_orbit_eV": 1.37}, "structure": {"cell": {"a": 17.36, "b": 7.34, "c": 6.999}, "sites": [["Ba", "2a", 0, 0.1164, 0], ["In", "4b", 0.1216, 0.6575, 0.3063], ["In", "4b", 0.25, 0.8256, 0.8152], ["Te", "2a", 0, 0.8678, 0.447], ["Te", "4b", 0.1064, 0.6917, 0.9112], ["Te", "4b", 0.1067, 0.2989, 0.4261], ["Te", "4b", 0.2322, 0.1991, 0.9113]], "relaxed_in": "r²SCAN+rVV10", "starting_structure": "a calculated one from the Alexandria database"}, "ground_state": {"method": "r²SCAN+rVV10", "program": "dft", "energy_above_hull_meV_per_atom": 45, "band_gap_eV": 1.2, "band_gap_with_spin_orbit_eV": 1.03, "magnetic_order": "none"}, "notes_on_the_results": {"notes": ["At their nearest, the two edges' k-points lie 0.12 Å⁻¹ apart.", "The remaining notes are on the crystal's structure and ground state.", "The ground state's band edges weren't searched for again with spin–orbit coupling, so its gap with that may be too wide."]}, "run_times": {"this_property": ["HSE06 single point with band energies, 2 runs (24 atoms): 1.7 min (9 k-points, bands at 2 k-points) and 3.5 min (12 k-points, bands at 8 k-points) on 32 vCPUs (Intel Xeon).", "HSE06+SOC single point with band energies (24 atoms, 9 k-points, bands at 2 k-points): 5.0 min on 32 vCPUs (AMD EPYC).", "Together these used 5.4 vCPU-hours."]}}